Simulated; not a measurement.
{"formula": "CaSnF6", "space_group": "P312", "property": "refractive index and optical absorption", "method": {"name": "r²SCAN by independent particles, moved to HSE06's gap, without excitons, local fields, phonons or spin–orbit coupling", "program": "dft", "known_error": "In our tests on 54 crystals with direct gaps over 1.2 eV, it missed the refractive index measured below the gap by 3% on average, while Abbe numbers were about a quarter too high, and absorption near the edge was often only half the measured."}, "notes": ["The onsets rest on HSE06's gap, which is too narrow in such halides, and leave out excitons, which lower a real edge and so take back part of that error. In our tests on five, that gap lay from 1.5 eV under the measured edge of absorption to 0.3 above it.", "The remaining notes are on the crystal's structure and ground state.", "The gap of a halide in r²SCAN is typically 25 to 35% too narrow, by our tests."], "caution": "The crystal's structure or ground state is in some doubt; see the notes after the results.", "values": {"refractive_index_at_long_wavelengths": 1.42, "electronic_permittivity": 2.01, "refractive_index_at_589_nm": 1.42, "refractive_index_at_589_nm_by_polarisation": {"across c": 1.42, "along c": 1.43}, "birefringence_at_long_wavelengths": 0.01, "birefringence_at_589_nm": 0.011, "abbe_number": 92, "onset_of_direct_absorption_at_1_per_μm_eV": 8.24, "onset_above_band_gap_eV": 0.21, "onset_of_direct_absorption_at_10_per_μm_eV": 8.59, "direct_absorption_at_589_nm_per_μm": 0, "efficiency_of_an_ideal_solar_cell_0.5_μm_thick_by_direct_absorption_percent": 0.0}, "structure": {"cell": {"a": 5.251, "c": 5.105}, "sites": [["Ca", "1a", 0, 0, 0], ["Sn", "1d", "1/3", "2/3", 0.5], ["F", "6l", 0.037, 0.3576, 0.2713]], "relaxed_in": "r²SCAN", "starting_structure": "a calculated one from the Alexandria database"}, "ground_state": {"method": "r²SCAN", "program": "dft", "energy_above_hull_meV_per_atom": 7, "magnetic_order": "none"}, "notes_on_the_results": {"notes": ["Every transition is moved up by 1.47 eV, which makes the least direct gap 8.08 eV, as in HSE06. The band gap in HSE06 is 8.04 eV, and without phonons nothing is absorbed between the two.", "The transition across r²SCAN's least direct gap, at Γ, is weak: its Kane energy 2|p|²/m is 0.05 eV, as a mean over polarisations (0.07 across c and 0.00 along c). That is summed over the 2 transitions within about 0.03 eV of the lowest. The first transition at that point whose mean Kane energy is 1 eV or more lies 0.16 eV higher.", "The polarisations' onsets lie close together: their spread, from where one reaches 1 per μm to where all do, is 0.05 eV.", "Up to 15 eV, the mean ε₂, smoothed by 0.1 eV, has 5 peaks, of which the lowest in energy and the most prominent are 1.2 at 9.5 eV, 2.6 at 11.8 eV, 2.3 at 12.6 eV and 1.9 at 13.5 eV.", "The remaining notes are on the crystal's structure and ground state.", "The crystal lies 7 meV per atom above another structure of this formula, one from the Materials Project in space group R-3."]}, "run_times": {"this_property": ["HSE06 single point with band energies (8 atoms, 4×4×4 k-mesh, bands at 2 k-points): 15 s on 16 vCPUs (AMD EPYC).", "r²SCAN single point with independent-particle optics (8 atoms, 150 k-points, 68 bands, k·p interpolation between the k-points): 35 s on 4 vCPUs (AMD EPYC).", "r²SCAN single point with independent-particle optics (8 atoms, 150 k-points, 1 k-point for the optics, 25 empty bands): 11 s on 4 vCPUs (AMD EPYC).", "Together these used 7.1 vCPU-minutes."]}}